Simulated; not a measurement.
{"reaction": "AsMe2(tBu) → AsMe2 + tBu", "what": "Loss of tBu from (tert-butyl)dimethylarsine as a radical, in the gas", "ligands": {"Me": "methyl", "tBu": "tert-butyl"}, "about": "Each species is calculated as one uncharged molecule in vacuum, in its lowest form found, whatever its form in a real solid, liquid or vapour. Molecules are chosen to fill series, and some have never been made.", "series": ["Loss of tBu from MMe2(tBu) as a radical, in the gas", "Loss of X from AsMe2X as a radical, in the gas", "Loss of tBu from As(tBu)Z2 as a radical, in the gas"], "method": {"program": "Our DFT code, in Gaussian basis sets, with all electrons and scalar relativity (X2C).", "structures": "Shapes, conformers and spins were searched with the learned potential OrbMol-v2. The lowest few of each spin were then relaxed in PBE0-D3(BJ), which also gave the harmonic vibrations. That used x2c-TZVPPall on C and H, and the energies' basis on other atoms.", "energies": "Single points on those structures, each with a search for lower electronic states, in x2c-TZVPPall (quadruple zeta from K on) with added diffuse functions, and with no counterpoise correction. Open shells are unrestricted, and so is a singlet where that lowers it. Each species has the spin that is lowest in ωB97M-V, which is the main method. ωB97M(2) is a double hybrid.", "CCSD(T)": "On restricted Hartree–Fock orbitals, in x2c-TZVPPall, plus MP2's change on going to x2c-QZVPPall with added diffuse functions. Hf to Hg instead have cc-pwCVTZ-PP and cc-pwCVQZ-PP, with core potentials. The valence is correlated, with any shells just under it, and the rest is frozen. It isn't extrapolated to a complete basis.", "ωB97M-V in PySCF": "A repeat in a second code, PySCF, on the same structures, in def2-TZVPPD, which has core potentials beyond Kr and otherwise no relativity.", "thermal_terms": "An ideal gas at 1 bar, of rigid rotors with PBE0-D3(BJ)'s unscaled harmonic vibrations. The entropy of modes under about 100 cm⁻¹ is damped by Grimme's formula. Only one conformer counts, so entropies and free energies of floppy molecules are rough. All the methods share these terms, and the spin–orbit shift.", "charges_and_bond_orders": "Intrinsic charges and spin populations come from our DFT code's own form of intrinsic atomic orbitals, and bond orders are Wiberg–Mayer indices in similar orbitals.", "spin_orbit_coupling": "Only degenerate radicals' first-order lowering is counted, from their PBE0 orbitals, or for a free atom from our DFT code's built-in PBE atom."}, "check_against_measurements": "On 36 measured main-group bond enthalpies (nearly all to H, halogens or alkyls, and none of them to Ga or In), ωB97M-V is off by a mean of 10 kJ/mol (3.1%), and passes the marks that were set beforehand. Its changes between like molecules are 18% off, and 40 of the 40 clear ones have the right sign. The other methods' mean errors are PBE0-D3(BJ) 4.7% on 39, r²SCAN-D4 5.4% on 39, ωB97M(2) 3.3%, CCSD(T) 3.3% on 38. Cases that the two ωB97M functionals were probably fitted to don't count for those.", "check_of_the_search": "Of 139 random reactions that were searched again, with 2.5 times the effort and other random starts, 0 of 263 species and 2 of 32 saddles came out over 4 kJ/mol lower. The largest fall in a barrier was 41 kJ/mol (13%). The reaction enthalpies moved by a mean of 0.1 kJ/mol (0.04%). That leaves out 1 whose repeat hadn't ended.", "products_less_reactants": {"enthalpy_at_298_K_kJ_per_mol": {"ωB97M-V": 238.8, "PBE0-D3(BJ)": 226.4, "r²SCAN-D4": 210.3, "ωB97M(2)": 252.6, "CCSD(T)": 249.7, "ωB97M-V in PySCF": 243.2}, "agreement": "The 6 values agree on its sign. They span 42 kJ/mol, or 18% of ωB97M-V's.", "its_parts_kJ_per_mol": {"ωB97M-V electronic energy": 251.6, "spin–orbit shift": 0.0, "PBE0-D3(BJ) zero-point energy": -16.6, "heating to 298 K": 3.8}, "PBE0-D3(BJ)_entropy_at_298_K_J_per_mol_K": 202, "ωB97M-V_Gibbs_energy_at_1_bar_kJ_per_mol": {"298 K": 179, "500 K": 138, "700 K": 98}, "D3(BJ)_dispersion's_part_of_PBE0's_value_kJ_per_mol": 21.1}, "the_broken_bond_in_PBE0-D3(BJ)": {"ligand": "tBu", "distances_Å": {"As–C": 2.005}, "bond_order": 0.89, "relaxed_force_constant_N_per_m": 207, "ligand's_intrinsic_charge_e": -0.14, "ligand's_Bader_charge_e": -0.25, "electronic_energy_to_part_the_unrelaxed_fragments_kJ_per_mol": 274, "their_relaxation_afterwards_kJ_per_mol": {"the rest": -2, "the ligand": -34}}, "ceilings_on_the_rate": {"method": "A rough ceiling, as no path was searched: the equilibrium constant, times the rate at which the two products would rejoin if every collision of hard spheres 5 Å across did so, and at most kT/h. A barrier to rejoining, a change of spin or the need to line up makes the real rate lower, perhaps by powers of ten. It's the forward rate alone, in the high-pressure limit, so a small molecule at a reactor's pressure can be far slower, and a surface far faster. The rates aren't checked against measurements, and an error of 10 kJ/mol changes one 8-fold at 300 °C. The methods share their entropies, whose error can be tenfold too, and isn't in the spread.", "200 °C": {"log10_of_the_rate_per_s": {"ωB97M-V": -6.0, "PBE0-D3(BJ)": -4.6, "r²SCAN-D4": -2.9, "ωB97M(2)": -7.5, "CCSD(T)": -7.2}, "spread_across_methods_in_powers_of_ten": 4.7, "in_ωB97M-V": {"set_by": "the products' parting", "ΔH_kJ_per_mol": 237, "log10_of_the_prefactor_of_exp(−ΔH/RT)_per_s": 20.2}}, "300 °C": {"log10_of_the_rate_per_s": {"ωB97M-V": -1.5, "PBE0-D3(BJ)": -0.3, "r²SCAN-D4": 1.1, "ωB97M(2)": -2.7, "CCSD(T)": -2.5}, "spread_across_methods_in_powers_of_ten": 3.9, "in_ωB97M-V": {"set_by": "the products' parting", "ΔH_kJ_per_mol": 236, "log10_of_the_prefactor_of_exp(−ΔH/RT)_per_s": 20.1}}, "400 °C": {"log10_of_the_rate_per_s": {"ωB97M-V": 1.7, "PBE0-D3(BJ)": 2.7, "r²SCAN-D4": 3.9, "ωB97M(2)": 0.6, "CCSD(T)": 0.9}, "spread_across_methods_in_powers_of_ten": 3.3, "in_ωB97M-V": {"set_by": "the products' parting", "ΔH_kJ_per_mol": 235, "log10_of_the_prefactor_of_exp(−ΔH/RT)_per_s": 19.9}}}, "species": [{"species": "AsMe2(tBu)", "name": "(tert-butyl)dimethylarsine", "formula": "C6H15As", "spin": "singlet", "starts_relaxed": {"by the learned potential": 24, "by DFT, until clearly higher": 1}, "in_PBE0-D3(BJ)": {"bonds_to_the_centre": [{"ligand": "Me", "count": 2, "distances_Å": {"As–C": 1.963}, "bond_order": 0.98, "relaxed_force_constant_N_per_m": 245, "ligand's_intrinsic_charge_e": -0.19}, {"ligand": "tBu", "count": 1, "distances_Å": {"As–C": 2.005}, "bond_order": 0.89, "relaxed_force_constant_N_per_m": 207, "ligand's_intrinsic_charge_e": -0.14}], "angles_degrees": {"C–As–C": [97, 100]}, "centre's_charge_e": {"intrinsic": 0.51, "Bader": 0.86}, "dipole_moment_D": 0.99, "highest_filled_level_eV": -6.35, "orbital_gap_eV": 6.14, "zero_point_energy_kJ_per_mol": 513.2, "entropy_at_298_K_J_per_mol_K": 420, "strongest_harmonic_infrared_bands_[cm⁻¹,km/mol]": [[3027, 117], [3056, 28], [3095, 72], [3116, 39], [3127, 27]], "atoms_Å": "As 0.000 0.000 0.000; C 0.279 -0.802 1.770; H 1.336 -0.883 2.023; H -0.236 -0.213 2.528; H -0.159 -1.800 1.757; C 1.236 -1.174 -0.975; H 2.179 -1.305 -0.445; H 1.428 -0.765 -1.967; H 0.756 -2.145 -1.094; C 2.565 1.367 0.591; C 1.135 1.645 0.169; C 1.114 2.317 -1.198; C 0.449 2.540 1.192; H 2.618 0.867 1.560; H 3.116 2.310 0.684; H 3.095 0.754 -0.139; H 0.093 2.527 -1.525; H 1.655 3.268 -1.159; H 1.593 1.699 -1.961; H 0.473 2.103 2.192; H 0.956 3.509 1.244; H -0.595 2.726 0.927"}}, {"species": "AsMe2", "name": "dimethylarsenic", "formula": "C2H6As", "spin": "doublet", "⟨S²⟩_in_ωB97M-V": 0.753, "starts_relaxed": {"by the learned potential": 16, "by DFT, until clearly higher": 1}, "in_PBE0-D3(BJ)": {"bonds_to_the_centre": [{"ligand": "Me", "count": 2, "distances_Å": {"As–C": 1.963}, "bond_order": 1.01, "relaxed_force_constant_N_per_m": 243, "ligand's_intrinsic_charge_e": -0.17}], "angles_degrees": {"C–As–C": [96]}, "centre's_charge_e": {"intrinsic": 0.34, "Bader": 0.58}, "centre's_intrinsic_spin_population": 0.99, "dipole_moment_D": 1.13, "highest_filled_level_eV": -5.79, "orbital_gap_eV": 3.56, "zero_point_energy_kJ_per_mol": 190.6, "entropy_at_298_K_J_per_mol_K": 309, "strongest_harmonic_infrared_bands_[cm⁻¹,km/mol]": [[589, 31], [912, 22], [1459, 19], [3046, 22], [3156, 14]], "atoms_Å": "As 0.000 0.000 0.000; C 1.621 -0.310 -1.063; H 2.457 0.257 -0.650; H 1.878 -1.371 -1.050; H 1.450 0.003 -2.092; C 0.733 -0.680 1.690; H -0.020 -0.608 2.472; H 1.035 -1.723 1.577; H 1.607 -0.094 1.979"}}, {"species": "tBu", "name": "tert-butyl radical", "formula": "C4H9", "smiles": "C[C](C)C", "spin": "doublet", "⟨S²⟩_in_ωB97M-V": 0.754}], "run_times": ["search over shapes, conformers and spins, with the learned potential OrbMol-v2, 3 runs (9 to 22 atoms): 9 to 108 s each on 4 vCPUs (AMD EPYC, Intel Xeon).", "PBE0-D3(BJ) relaxations and vibrations, in our DFT code (22 atoms): 103 s on 8 vCPUs (AMD EPYC).", "single points in four functionals, with PBE0's charges and bond orders, in our DFT code (22 atoms): 128 s on 8 vCPUs (AMD EPYC).", "PBE0-D3(BJ) relaxations and vibrations, in our DFT code, 2 runs (9 to 13 atoms): 40 to 42 s each on 4 vCPUs (AMD EPYC).", "single points in four functionals, with PBE0's charges and bond orders, in our DFT code, 2 runs (9 to 13 atoms): 39 to 40 s each on 4 vCPUs (AMD EPYC).", "CCSD(T) in a triple-zeta basis, and MP2 in a quadruple-zeta one, in our DFT code (22 atoms): 299 s on 32 vCPUs (AMD EPYC).", "CCSD(T) in a triple-zeta basis, and MP2 in a quadruple-zeta one, in our DFT code, 2 runs (9 to 13 atoms): 69 to 83 s each on 8 vCPUs (AMD EPYC).", "PBE0-D3(BJ) single points of the two unrelaxed fragments, in our DFT code (9 atoms): 6 s on 4 vCPUs (AMD EPYC)."]}